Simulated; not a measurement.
{"formula": "CaYCuZn", "space_group": "P4mm", "property": "Bader charges", "method": {"name": "r²SCAN, with Bader's analysis of the density", "program": "our DFT code", "known_error": "In our tests on over 100 crystals, our DFT code's and VASP's mean charges of an element differed by 0.01 e in the median, and by about 0.3 e at most, in perchlorates, where our DFT code's match a calculation with all the electrons."}, "notes": ["A Bader charge is not an oxidation state: in a salt it's usually smaller, and in an alloy it also counts how the atoms share the space.", "Our own script averages the atoms' charges, and gives any maximum of the density on a bond between two like atoms of a non-metal or metalloid to those atoms.", "Electrons between the atoms, as in an electride, count as an atom's unless the density has a maximum there."], "structure": {"cell": {"a": 3.55, "c": 7.143}, "sites": [["Ca", "1a", 0, 0, 0], ["Y", "1a", 0, 0, 0.4853], ["Cu", "1b", 0.5, 0.5, 0.2748], ["Zn", "1b", 0.5, 0.5, 0.7229]], "relaxed_in": "r²SCAN", "starting_structure": "a calculated one from the Alexandria database"}, "values": {"mean_charges_e": {"Ca": 1.29, "Y": 1.48, "Cu": -1.47, "Zn": -1.3}, "mean_basin_volumes_Å3": {"Ca": 15.4, "Y": 17.0, "Cu": 28.2, "Zn": 29.4}}, "ground_state": {"method": "r²SCAN", "program": "our DFT code", "energy_above_hull_meV_per_atom": 46, "magnetic_order": "none"}, "run_times": {"this_property": ["Our DFT code, r²SCAN single point with Bader charges (4 atoms, 2,366 k-points): 22 s on 4 vCPUs (AMD EPYC)."]}}